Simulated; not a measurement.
{"formula": "Cu4AgSb", "space_group": "F-43m", "property": "optical response and colour of a metal", "method": {"name": "r²SCAN", "program": "dft", "known_error": "In our tests on 21 metals, its reflectance near 633 nm missed the measured one by 4 percentage points in the median, but by 19 to 28 in copper, TiN and AuAl₂, and in an earlier test by 38 in VN."}, "notes": ["The spectrum is that of independent particles, without local fields or spin–orbit coupling. The free electrons' damping isn't calculated, but taken as 0.1 eV. The transitions between bands are smeared by 0.1 eV, and their lifetimes, which would smooth peaks and dips, are left out.", "A reflectance is a flat surface's at normal incidence, and the colour is that of its mirror reflection in daylight. They and ε are means over polarisations. The film is free-standing and has that mean ε, and the sunlight is AM1.5G. The sphere is far smaller than the wavelength, and a value for a range is a mean over photon energy. The dip is the lowest clear local minimum from 390 to 750 nm, and its place is only rough.", "r²SCAN puts the filled d bands of Cu too high, so any transitions from them begin too low, in a true metal by some tenths of an eV.", "The lowest plasmon is taken as the first energy at which ε₁ rises through zero with an ε₂ under 2, or under 5 if that zero is sharp. The strongest peak of energy loss can lie far higher. Over 8 eV ε₁ often grazes zero, so the plasmon can be many eV wide, and another zero could have counted. Its energy hasn't been tested against measurement."], "structure": {"cell": {"a": 7.013}, "sites": [["Cu", "16e", 0.6255, 0.6255, 0.6255], ["Ag", "4a", 0, 0, 0], ["Sb", "4c", 0.25, 0.25, 0.25]], "relaxed_in": "r²SCAN", "starting_structure": "a calculated one from the Alexandria database"}, "values": {"unscreened_plasma_energy_of_free_electrons_eV": 4.41, "lowest_plasmon_eV": 14.08, "interband_onset_eV": null, "reflectance_percent": {"450 nm": 53, "550 nm": 67, "633 nm": 73, "650 nm": 75}, "permittivity_at_633_nm": {"ε1": -18, "ε2": 20}, "dip_in_reflectance": {"wavelength_nm": 450, "reflectance_percent": 53}, "interband_ε2": {"0.5 eV": 27, "0.75 eV": 67, "1 eV": 77, "1.25 eV": 62, "1.5 eV": 50, "2 eV": 19, "3 eV": 15, "5 eV": 7.0}, "plasmonic_quality_−ε1/ε2_at_633_nm": 0.89, "colour_CIELAB": {"L*": 85, "a*": 1, "b*": 11, "C*": 11}, "sunlight_absorbed_by_an_opaque_piece_percent": 31, "daylight_through_a_10_nm_film_percent": 24, "absorption_of_a_small_sphere_in_water_um2_per_um3": {"400 to 700 nm": 16, "700 to 1350 nm": 2.5}, "mean_interband_ε2_from_800_to_2500_nm": 62}, "ground_state": {"method": "r²SCAN", "program": "dft", "energy_above_hull_meV_per_atom": 74, "magnetic_order": "none"}, "notes_on_the_results": {"notes": ["The mean ε₁ first rises through zero at 0.50 eV, but with an ε₂ of 42 that is too damped to count as a plasmon. The lowest zero that is sharp, or has little loss, is the plasmon at 14.08 eV.", "Up to 8 eV, the mean ε₂ of the transitions between bands has local peaks of 90 at 0.9 eV and 9.1 at 4.7 eV. It is already over 1 at 0.3 eV, the lowest energy that is looked at, so no onset is given. A clear window, in which it stays under 1 just above the plasmon, is looked for only where the plasmon lies under 5 eV.", "Between 0.5 and 5 eV, a small sphere of it in water absorbs with its most prominent peak at 4.12 eV, where its cross-section for each volume is 63 μm² per μm³ and ε is −2.5 + 6.8i. The sphere's plasmon needs ε₁ near −3.5 and a small ε₂."]}, "run_times": {"this_property": ["r²SCAN single point with independent-particle optics (6 atoms, 9×9×9 k-mesh, 84 bands, k·p interpolation between the k-points): 43 s on 4 vCPUs (Intel Xeon)."]}}